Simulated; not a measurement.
{"formula": "Hf2Rh5Sb", "space_group": "Pbam", "property": "plasma frequency and Fermi velocity", "method": {"name": "r²SCAN", "program": "The DFT code and BoltzTraP2 26.3.1", "known_error": "In our tests on 28 metals, its plasma frequencies missed the measured ones by 13% in the median and were mostly too high, most of all in the magnets Fe and FeSn, at 1.7 and 2.6 times the measured."}, "notes": ["BoltzTraP2 interpolated the bands from 2484 irreducible k-points. The sums over the Fermi surface are at 300 K, without spin–orbit coupling. The plasma frequency is Drude's, unscreened. All electrons are taken to have one mean free path λ, which isn't calculated. Correlations that make electrons heavier are left out."], "caution": "Some of these results are doubtful; see the notes after them.", "values": {"plasma_frequency_eV": 0.84, "rms_fermi_velocity_1e5_m_per_s": 2.69, "resistivity_times_mean_free_path_1e-16_ohm_m2": 214, "lowest_plasma_frequency_eV": 0.74, "highest_plasma_frequency_eV": 0.93, "resistivity_times_mean_free_path_along_best_axis_1e-16_ohm_m2": 173, "resistivity_times_mean_free_path_along_worst_axis_1e-16_ohm_m2": 285}, "structure": {"cell": {"a": 5.611, "b": 10.966, "c": 4.116}, "sites": [["Hf", "4g", 0.1741, 0.1442, 0], ["Rh", "2b", 0, 0, 0.5], ["Rh", "4g", 0.1974, 0.3887, 0], ["Rh", "4h", 0.0663, 0.7458, 0.5], ["Sb", "2d", 0, 0.5, 0.5]], "relaxed_in": "r²SCAN", "starting_structure": "a calculated one from the Alexandria database"}, "ground_state": {"method": "r²SCAN", "program": "dft", "energy_above_hull_meV_per_atom": 0, "magnetic_order": "none"}, "notes_on_the_results": {"notes": ["The plasma frequency is 0.93 eV along c, 0.83 along b and 0.74 along a, with a root mean square of 0.84. On their own k-mesh, these sums have 0.059 states per eV and atom at the Fermi level.", "The resistivity times λ is 173 × 10⁻¹⁶ Ω m² along c, 211 along b and 285 along a, with a harmonic mean of 214.", "In this method it has few carriers, whose number rests on a slight overlap of the bands, so these figures are only rough.", "The remaining notes are on the crystal's structure and ground state.", "The ground state's bands, in r²SCAN, touch or overlap only slightly, and that functional can close a real gap."]}, "run_times": {"this_property": ["r²SCAN single point with band energies, 13 runs (16 atoms, 180 k-points): from 19 s (bands at 158 k-points) to 99 s (bands at 320 k-points) on 16 vCPUs, summing to 13 min.", "BoltzTraP2, band interpolation and Boltzmann transport, 5 runs (16 atoms, 7 bands): from 3 s (64 irreducible k-points) to 50 s (2,484 irreducible k-points) on 4 vCPUs (AMD EPYC), summing to 68 s.", "Together these used 3.5 vCPU-hours."]}}